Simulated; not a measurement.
{"formula": "LiFeO2", "space_group": "R-3m", "property": "magnetic ordering temperature, exchange couplings and magnons", "method": {"name": "r²SCAN+U (U = 2.5 eV on Fe) fit to collinear orders' energies, with a classical Monte Carlo", "program": "The DFT code and UppASD 6.0.2", "known_error": "On oxides and fluorides with a U it was mostly too low, and came within a quarter of the measured ordering temperature for 7 of 9 in our first test but only 1 of 11 in a second, where it gave 0.1 to 2 times the measured one, and it was far too high for a ferromagnetic iodide."}, "notes": ["The couplings are from the energies of collinear orders, with the relaxed crystal held. 18 runs were made, in cells of up to 16 atoms. The k-meshes have 60 to 128 points.", "The magnons are from linear spin-wave theory without anisotropy.", "The Curie–Weiss temperature is much rougher than an ordering temperature, and can have the wrong sign where couplings compete.", "A coupling's neighbours are the number of such pairs that an atom of its first site has, on average.", "With the same couplings, quantum spins S would have mean-field and Curie–Weiss temperatures (S + 1)/S times as large as these classical ones.", "With a U the couplings and magnons may still be too strong. Classical spins order too low, which can hide that in the temperature.", "The remaining notes are on the crystal's structure and ground state.", "A real form can lie above another if it is made at high pressure or temperature. DFT can also misrank two forms, as r²SCAN puts rutile above anatase, and hcp Co above bcc.", "In our tests on oxides, the gap in r²SCAN with a U missed measured ones by 0.5 eV on average, and was about as often too wide as too narrow.", "r²SCAN+U can choose the wrong magnetic order, or give one to a crystal that really has none."], "caution": "The crystal's structure or ground state is in some doubt; see the notes after the results.", "structure": {"cell": {"a": 2.956, "c": 14.511}, "sites": [["Li", "3a", 0, 0, 0], ["Fe", "3b", 0, 0, 0.5], ["O", "6c", 0, 0, 0.2435]], "relaxed_in": "r²SCAN+U (U = 2.5 eV on Fe)", "starting_structure": "a calculated one from the Materials Project"}, "values": {"neel_temperature_K": 64, "mean_field_temperature_K": 120, "curie_weiss_temperature_K": 98, "model_keeps_the_order": true, "magnon_bandwidth_meV": 21, "fastest_magnon_speed_km_per_s": 0.85, "slowest_magnon_speed_km_per_s": 0.63, "mean_spins_with_what_they_induce_μB": {"Fe": 5.0}, "chief_couplings": [{"pair": "Fe–Fe", "distance_Å": 2.96, "neighbours": 6, "spins": "parallel", "J_meV": 6.1}, {"pair": "Fe–Fe", "distance_Å": 5.13, "neighbours": 6, "spins": "opposed", "J_meV": 0.09}, {"pair": "Fe–Fe", "distance_Å": 5.92, "neighbours": 6, "spins": "parallel", "J_meV": -1.41}, {"pair": "Fe–Fe", "distance_Å": 5.92, "neighbours": 6, "spins": "opposed", "J_meV": -0.35}, {"pair": "Fe–Fe", "distance_Å": 6.62, "neighbours": 12, "spins": "opposed", "J_meV": -0.11}]}, "measured": ["Measured on LiFeO2 (tetragonal, I41/amd): Néel temperature 315 K (approximate).", "Measured on LiFeO2 (γ (Q_I), tetragonal, ordered, I41/amd): Néel temperature 315 K.", "Measured on LiFeO2 (I41/amd): Néel temperature 295 K (from the magnetic susceptibility)."], "ground_state": {"method": "r²SCAN+U", "program": "dft", "energy_above_hull_meV_per_atom": 27, "magnetic_order": "antiferromagnetic"}, "notes_on_the_results": {"notes": ["They are fitted to E = −Σ J e·e over pairs of unit vectors, so a positive J favours parallel spins. There are 6 couplings, out to 6.6 Å, which take in those of longer bonds. Of the couplings, 1 is too small to tell from none, and taken as none. The fit misses the energies by 0.08 meV per spin, where those energies span 27 meV per spin.", "All of one atom's couplings add up to: Fe +31.0 meV. In such a sum each counts as positive where it favours this order. In the model, parallel spins lie 2.9 meV per spin above this order, with the structure held.", "In the model this order is stable against every small turn, so no spiral, canting or other order lies lower.", "The remaining notes are on the crystal's structure and ground state.", "The crystal lies 27 meV per atom above another structure of this formula, one from the Materials Project in space group I4_1/amd."]}, "run_times": {"this_property": ["r²SCAN+U single point, 18 runs (spin-polarised): from 6 s (8 atoms, 128 k-points) to 15 s (16 atoms, 70 k-points) on 4 vCPUs (AMD EPYC), summing to 3.2 min.", "UppASD, classical Heisenberg Monte Carlo temperature scan with the model's ground state and spin waves (2 spins and 36 couplings per cell, supercells of some thousands of spins): 27 s on 16 vCPUs (AMD EPYC).", "Together these used 20 vCPU-minutes."]}}